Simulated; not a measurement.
{"property": "adsorption energy", "adsorbate": "aniline", "adsorbate_name": "aniline", "adsorbate_formula": "C6H7N", "surface": "bare Au(111)", "series": ["Adsorption of aniline on the close-packed faces of bare metals, changing the metal"], "definition": "The energy of the slab with one adsorbate, less those of the relaxed clean slab and the free adsorbate, so that a negative one means binding. It has no zero-point, thermal or spin–orbit term.", "method": "Plane-wave PAW DFT, with a dipole correction and Gaussian smearing of 0.2 eV, extrapolated to none. r²SCAN+rVV10 relaxed the slabs at a cutoff of 570 eV with a shifted 2×2 mesh, and their energies are single points with a shifted 4×4 mesh. rev-vdW-DF2 and vdW-DF2 each relaxed the lowest structure and its references again, with no search of its own (so a looser form may be lower in it) and with the slab scaled to its own lattice, at 510 eV (570 for vdW-DF2). The free adsorbate is in a box, at Γ with 0.01 eV of smearing, relaxed from a conformer that the learned potential OrbMol chose. The DFT code's cutoffs are the middle of a smooth edge, and its single points have its search for lower electronic states. The slab's runs have no spin.", "slab": "The slab was cut from the bulk crystal, with 4 atomic layers. The lowest 2 are held at the bulk's places. Its cell has 64 Au, and one adsorbate on one side, which is 0.86 per nm².", "search": "The learned potential PET-MAD with D3 and another learned potential proposed poses from 240 starts and 50 further moves. DFT took a few steps in 10 trials, and went on to relax 4. The search was for the whole molecule, and didn't look for its reactions, whose products may lie much lower. Starts were put in contact, so a barrier may lie between the gas and a structure here.", "known_errors": "Against 16 measured energies of NH₃ and small organic molecules on Cu, Ag, Au and Pt, r²SCAN+rVV10 failed our check. It missed them by 0.22 eV on average (31% of their mean), always binding too strongly, and changes between like cases by 0.22 eV (42%). The other methods' errors in the energies were 11% in rev-vdW-DF2, 34% in vdW-DF2 and 55% in RPBE (4 cases). Against the RPA on its own structures, on Cu, Ru, Mo and TiN, r²SCAN+rVV10 bound molecules more strongly by 0.42 eV on average (44%, in 38 cases), and atoms and radicals by 0.45 eV (12%, in 17). rev-vdW-DF2 did so by 21% and 13%. In 70 random cases, two searches that were at least as thorough as this one differed by over 0.05 eV in five (by up to 1.2 eV, or about 50%), and in a sixth only one of them found a minimum with the molecule whole. So a lower structure is missed in a few per cent or more. In 25 cases, 1.3 to 2 times the area moved the energy by 0.02 eV on average (1%), and 0.19 at most. On ten metallic faces two more held layers moved CO's and O's energies by 0.06 eV on average (2%), and by 0.13 at most.", "notes": ["The slab lacks the real face's herringbone reconstruction."], "adsorption_energy_eV": {"r²SCAN+rVV10": -1.17, "rev-vdW-DF2": -0.94, "vdW-DF2": -0.76}, "agreement": "The 3 functionals agree on the sign. They span 0.41 eV, or 35% of r²SCAN+rVV10's value.", "log10_of_the_desorption_rate_per_s": {"about": "Only an estimate, which takes the binding energy for the barrier. Its prefactor of 1e16 per second is assumed, and could be off by two or three powers of ten. Each 0.1 eV of error in the energy is about another, and r²SCAN+rVV10 mostly binds too strongly, so the true rate is probably higher, and may lie outside the range. A reaction may come first.", "150 °C": {"r²SCAN+rVV10": 2, "range_over_the_functionals": [2, 7]}, "300 °C": {"r²SCAN+rVV10": 6, "range_over_the_functionals": [6, 9]}}, "in_r²SCAN+rVV10": {"geometry": {"about": "A bond here is a distance within 0.4 Å of the sum of two covalent radii, or 0.3 Å with H, and a partial one within about 0.7 Å.", "binding": "Its N is near enough to the surface's Au for a long or partial bond.", "bonds_to_the_surface": {"adsorbate N (which had bonds to 1 C and 2 H) to surface Au": {"ang": [2.6], "bond_index_ICOBI": [0.1]}}, "height_of_its_lowest_N_over_the_outermost_Au_ang": 2.59, "angles_free_and_adsorbed_deg": {"at its bonded N": [[112.3, 115.4, 115.4], [112.5, 115.9, 116.0]]}, "largest_move_in_the_slab_but_for_H_ang": {"Au": 0.05}, "shortest_distance_to_its_periodic_images_ang": 6.22}, "parts_of_the_energy_eV": {"straining_the_slab": 0.02, "straining_the_adsorbate": 0.01, "between_its_periodic_images_without_the_slab": 0.0, "joining_the_two_in_those_shapes": -1.2}, "rVV10's_term_within_the_whole_eV": -0.61, "bader_charges_e": {"net_on_the_adsorbate's_atoms": 0.18, "at_its_closest_bonds_before_and_after": {"adsorbate N (which had bonds to 1 C and 2 H)": [-1.15, -1.15], "surface Au": [-0.03, 0.04]}}, "dipole_of_the_free_adsorbate_debye": 1.7, "work_function_clean_and_covered_eV": [5.26, 4.32], "d_band_centre_of_the_clean_site_from_the_fermi_level_eV": {"Au": -3.66}, "other_relaxed_structures": [{"binding": "No atom of it is within bonding distance of the surface, and it has no ordinary hydrogen bond.", "energy_from_the_same_zero_eV": -1.16}], "structure": {"about": "In Å, from the slab's nearest atom, with z along the outward normal.", "cell_ang": [[11.597, 0.0, 0.0], [-5.799, 10.044, 0.0], [0.0, 0.0, 28.0]], "adsorbate": ["N -0.24 -0.14 2.59", "C -1.40 -0.85 2.86", "C -1.37 -2.25 2.93", "C -2.55 -2.97 3.09", "C -3.78 -2.32 3.15", "C -3.81 -0.93 3.09", "C -2.64 -0.19 2.93", "H 0.63 -0.59 2.84", "H -0.25 0.84 2.84", "H -0.42 -2.77 2.87", "H -2.51 -4.05 3.13", "H -4.70 -2.88 3.27", "H -4.76 -0.40 3.13", "H -2.67 0.89 2.88"], "nearest_atoms_of_the_slab": ["Au 0.00 0.00 0.00", "Au -1.48 -2.56 -0.04", "Au -2.96 0.00 -0.04", "Au -4.40 -2.54 -0.01", "Au -2.93 -5.05 -0.01", "Au -5.84 -0.02 0.00", "Au 1.44 -2.54 -0.01", "Au -1.49 2.51 -0.01", "Au 2.89 -0.02 0.01", "Au -0.02 -5.05 0.00", "Au 1.43 2.51 0.00", "Au -4.39 2.50 0.00"]}}, "as_the_other_functionals_relaxed_it": {"rev-vdW-DF2": {"lattice_longer_by_percent": 0.8, "distance_from_its_N_to_Au_ang": 2.59}, "vdW-DF2": {"lattice_longer_by_percent": 6.2, "binding": "No atom of it is within bonding distance of the surface, and it has no ordinary hydrogen bond.", "distance_from_its_N_to_Au_ang": 2.81}}, "orbital_levels_from_the_vacuum_eV": {"about": "An empty level within 1.2 eV of the vacuum is left out.", "r²SCAN+rVV10": {"free_adsorbate": {"highest_filled": -5.13}}}, "runs_below": "They are those on the slab with its adsorbate, and any that ran out of memory. The references' had like inputs, and are left out with their warnings. The first steps were stopped after six on purpose, which the DFT code can call a failure.", "run_times": ["relaxations with a learned potential, and not DFT (78 atoms): 8 s on one shared H100.", "search for poses with the learned potential PET-MAD-S 1.6.0 and D3 (78 atoms): 1,056 s on 16 vCPUs (AMD EPYC).", "r²SCAN+rVV10 first steps from several poses in the DFT code, 3 runs (78 atoms): 720 to 4,992 s each on 8 vCPUs (Intel Xeon).", "r²SCAN+rVV10 relaxation, 4 runs (78 atoms): 145 to 1,510 s each on 8 vCPUs (AMD EPYC, Intel Xeon).", "r²SCAN+rVV10 single point, 2 runs (78 atoms): 416 to 947 s each on 16 vCPUs (Intel Xeon).", "rev-vdW-DF2 relaxation (78 atoms): 1,177 s on 8 vCPUs (Intel Xeon).", "rev-vdW-DF2 single point (78 atoms): 226 s on 16 vCPUs (Intel Xeon).", "vdW-DF2 relaxation (78 atoms): 1,293 s on 8 vCPUs (Intel Xeon).", "vdW-DF2 single point (78 atoms): 208 s on 16 vCPUs (Intel Xeon)."]}